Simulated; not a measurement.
{"step": "Sc(Cp)* → Sc(cyclo[CCHCHCHCH])* + H*", "covered_by": "Sc*, 8 in the cell, or 6.9 a nm²", "abbreviations": {"Cp": "cyclopentadienyl, C5H5"}, "face": "Al₃Sc(111)", "about": "Part of a network of reactions for the thermal atomic layer deposition of Al3Sc on itself. The slab was cut from the crystal at rev-vdW-DF2's lattice (a = 4.094 Å), and is 7.3 Å thick, with its lowest 50% of atoms held and Al and Sc outermost. In rev-vdW-DF2 it had the lowest surface energy of 9 endings of 5 low-index faces that aren't polar, each in its smallest cell, at chemical potentials midway between those of the film's equilibria with its two neighbouring solids. In rev-vdW-DF2's tests of this slab with Cl, CO and an adatom, a finer k-mesh than the energies' moved an energy of adsorption by up to 0.03 eV (2.3%), a wider cell (where the site was the same) by 0.04 eV (2.8%), and more held layers by 0.11 eV (7.6%), where the percentages are of those energies' mean size.", "method": "Plane-wave PAW DFT in our DFT code. rev-vdW-DF2 made the structures and vibrations, from starts that learned potentials proposed, and r²SCAN+rVV10, optB88-vdW and RPBE are single points on those structures. optB88-vdW is close kin to rev-vdW-DF2, so their agreement shows little. RPBE has no dispersion, so it binds large fragments too weakly, to the slab and to each other. A star marks what is adsorbed. Energies are electronic, with no zero-point energy unless they say so. PET-MAD ran with D3 dispersion. The slab is Al48Sc16, with its lowest 32 atoms held, in a cell of 1.16 nm² by 25 Å, with a dipole correction. Its k-mesh is 2×2 shifted for structures and 3×3 shifted for energies, which are extrapolated from a Gaussian smearing of 0.2 eV. Each energy had a search for lower electronic states. rev-vdW-DF2's also tested for a magnet, and the other methods have spin only where it found one. But r²SCAN+rVV10, which favours magnets, was tried with spin on this layer in any case. In a bond or a structure the slab's atoms are marked (s) and the layer's (l), and z is from the slab's highest atom under the layer alone. Atoms count as bonded within 1.22 times the sum of their covalent radii plus 0.1 Å, and hollows of different stacking aren't told apart. Wavenumbers are with the slab held still, so by the reduced mass the stretch of a bond to one of its atoms is too low, by up to about half where that atom is much the lighter. The layer is held still too, so the stretch of a heavy atom's bond to one of its light atoms can be several times too low. The layer serves as the surface. Its atoms stay near their places in the lowest arrangement found in which all touch the slab, and none of the slab's moves by over about 1.8 Å. Each energy is taken against that layer alone. Whatever the equation names is added to the whole layer. Whether such a layer would form, or last at a process's temperature, isn't tested here. Each reactant and product is at its lowest found, in a cell of its own with the whole layer.", "the_layer_alone_in_rev-vdW-DF2": {"copies_by_their_bonds": {"Sc to 3 Al": 7, "Sc to 1 Sc": 1}, "contacts_of_bonding_length_between_copies": {"Sc–Sc": 15}}, "search": "The learned potential PET-MAD began 18 scans and 40 guesses with the bonds half made, and refined the lowest. DFT tried 3 of its lowest paths, and a lower one may exist. Moves between sites are taken to be faster than the step.", "known_errors": ["Against 15 barriers of small molecules on Ru, Rh, Ir and NiAl, derived from measurements (three are those of functionals that match molecular beams, one of them RPBE), the mean absolute error was 0.41 eV (46% of the mean size) in rev-vdW-DF2, 0.50 (55%) in r²SCAN+rVV10, 0.35 (39%) in optB88-vdW and 0.16 (18%) in RPBE. On average rev-vdW-DF2 put the 7 from the gas 0.56 eV (77%) too low, the 5 splittings on the surface 0.29 eV (31%) too low and the 3 recombinations 0.28 eV (22%) too high. In rev-vdW-DF2, 29 differences between them of over 0.2 eV (0.87 on average) were 58% off, and 86% had the right sign. So rev-vdW-DF2 missed our pass mark (0.2 eV and 25%, with differences under 50% off and 85% right in sign). RPBE met it. Trends between faces are barely tested. No measured case had a halogen, a precursor or a large ligand, or was on Mo or a silicide.", "In all 26 whole reactions that were checked against tabulated enthalpies (of metal halides, carbonyls and RuO₄), all four methods put the way from the gaseous precursor to the film too far uphill, by a mean 1.6 to 1.9 eV a molecule (47% to 57% of the mean size). Their spread doesn't show this error, and how it's shared among the steps is unknown.", "That check is of clean faces. Among spectators only two values were checked, water's binding among O on Ru and CO's barrier to burning among O on Rh (with 0.44 of a layer, against the measured 0.5), and the mean absolute error was 0.18 eV (20% of the mean size) in rev-vdW-DF2, 0.33 (37%) in r²SCAN+rVV10, 0.18 (21%) in optB88-vdW and 0.27 (30%) in RPBE. These are too few for a pass.", "A lower arrangement may exist. A fragment that is no step's reactant has seldom had such a start.", "Of 161 random states and tops on covered faces, a search twice as long from another seed found one lower by over 0.1 eV for 29 (18%), by 1.12 eV at most, and only a higher one for 25. It found one for 1 of the 2 that had none.", "In 14 random cases with no spin in the narrower cells, VASP's r²SCAN+rVV10 gave the saddles' heights over their two ends within 0.008 eV of this program's on average (1.0% of their mean size), and 0.04 eV at worst."], "outcome": "The top is a saddle that was converged on DFT's forces, with a negative curvature along its mode. DFT relaxations from its two sides gave the structures before and after it. Those could stop at 0.05 eV/Å, so either may be a shelf and no true minimum.", "top_above_the_reactants_eV": {"covered": {"rev-vdW-DF2": 0.38, "r²SCAN+rVV10": 0.49, "optB88-vdW": 0.4, "RPBE": 0.92, "range": "0.54 eV, 99% of their mean size (0.11 eV without RPBE)"}, "clean": {"rev-vdW-DF2": 1.15, "r²SCAN+rVV10": 1.26, "optB88-vdW": 1.18, "RPBE": 1.38}}, "top_above_the_products_eV": {"covered": {"rev-vdW-DF2": 1.24, "r²SCAN+rVV10": 1.41, "optB88-vdW": 1.3, "RPBE": 1.36, "range": "0.17 eV, 13% of their mean size (0.17 eV without RPBE)"}, "clean": {"rev-vdW-DF2": 1.03, "r²SCAN+rVV10": 1.12, "optB88-vdW": 1.04, "RPBE": 0.86}}, "reaction_energy_eV": {"covered": {"rev-vdW-DF2": -0.86, "r²SCAN+rVV10": -0.92, "optB88-vdW": -0.9, "RPBE": -0.44, "range": "0.48 eV, 62% of their mean size (0.06 eV without RPBE)", "signs": "agree"}, "clean": {"rev-vdW-DF2": 0.12, "r²SCAN+rVV10": 0.14, "optB88-vdW": 0.14, "RPBE": 0.51}}, "rise_of_the_top_from_the_clean_face_eV": {"rev-vdW-DF2": -1.53, "r²SCAN+rVV10": -1.57, "optB88-vdW": -1.52, "RPBE": -0.9, "range": "0.67 eV, 49% of their mean size (0.05 eV without RPBE)", "signs": "agree"}, "rates": {"about": "By transition-state theory, at kT/h over the highest in free energy of the top and the two sides, with no tunnelling, diffusion or count of equivalent paths. Where two fragments meet, a constant is per site, and is to be multiplied by both coverages. The adsorbate's atoms vibrate harmonically on a rigid slab, with imaginary modes and those under 50 cm⁻¹ raised to that, which understates the entropy of what is loosely bound. They leave out the layer's own vibrations and the entropy of its arrangements.", "°C": [200, 300, 400], "forward": {"rev-vdW-DF2_zero_point_change_to_the_top_eV": -0.3, "rev-vdW-DF2_prefactor_over_the_top_at_300_°C_per_s": "4.0e+11", "log10_rate_constant_per_s": {"rev-vdW-DF2": [10.7, 10.9, 11.1], "r²SCAN+rVV10": [9.5, 9.9, 10.3], "optB88-vdW": [10.5, 10.8, 11.0], "RPBE": [5.0, 6.2, 7.1], "range": [5.7, 4.7, 4.0], "range_without_RPBE": [1.2, 1.0, 0.8]}}, "backward": {"rev-vdW-DF2_zero_point_change_to_the_top_eV": -0.12, "rev-vdW-DF2_prefactor_over_the_top_at_300_°C_per_s": "3.3e+12", "log10_rate_constant_per_s": {"rev-vdW-DF2": [0.5, 2.6, 4.1], "r²SCAN+rVV10": [-1.3, 1.2, 2.9], "optB88-vdW": [-0.1, 2.1, 3.7], "RPBE": [-0.7, 1.6, 3.3], "range": [1.8, 1.4, 1.2], "range_without_RPBE": [1.8, 1.4, 1.2]}}}, "in_rev-vdW-DF2": {"apart": {"Sc(Cp)*": "Sc to 3 Al and 3 Sc; C to 1 Sc", "Sc(cyclo[CCHCHCHCH])*": "Sc to 3 Al and 3 Sc; C to 2 Sc; C to 1 Sc (×3)", "H*": "H to 3 Sc"}, "along_the_path": {"before": {"eV_against_the_top_on_the_structures_mesh": -0.24, "parting_C2–H3_Å": 1.15, "bonded": "Sc to 3 Al and 4 Sc; C to 3 Sc (×2); H to 1 Sc (×4); C to 1 Sc (×2)"}, "top": {"eV_against_the_top_on_the_structures_mesh": 0.0, "parting_C2–H3_Å": 1.49, "bonded": "Sc to 3 Al and 3 Sc; C to 3 Sc (×2); H to 1 Sc (×4); C to 1 Sc (×2)"}, "after": {"eV_against_the_top_on_the_structures_mesh": -0.97, "parting_C2–H3_Å": 3.16, "bonded": "Sc to 3 Al and 3 Sc; C to 3 Sc (×2); H to 2 Sc; C to 1 Sc (×2); H to 1 Sc (×3)"}}, "at_the_top": {"bonds_to_the_slab_Å": {"Sc1–Al(s)": [2.85, 2.86, 3.01], "Sc1–Sc(l)": [3.13, 3.15], "Sc1–Sc(s)": [3.46], "C2–Sc(s)": [2.41], "C2–Sc(l)": [2.5, 2.55], "H3–Sc(l)": [1.98], "C4–Sc(l)": [2.33], "H5–Sc(l)": [2.24], "C8–Sc(l)": [2.29], "H9–Sc(l)": [2.26], "C10–Sc(s)": [2.47], "C10–Sc(l)": [2.52, 2.58], "H11–Sc(l)": [2.1]}, "own_bonds_Å": {"Sc1–C4": 2.55, "C2–C4": 1.5, "Sc1–C6": 2.39, "C4–C6": 1.42, "Sc1–C8": 2.5, "C6–C8": 1.43, "C2–C10": 1.57, "C8–C10": 1.52, "C10–H11": 1.19}, "bader_charge_e": -1.55, "bader_charges_e": {"Sc1": 1.15, "C2": -0.58, "C4": -0.37, "C6": -0.2, "C8": -0.42, "C10": -0.51}, "work_function_eV": {"the_layer_alone": 3.42, "with_it": 3.5}, "moment_of_the_cell_μB": 1.09, "wavenumbers_cm-1": "1036i 115 155 172 194 213 242 277 305 310 491 531 605 654 749 760 772 794 839 865 951 998 1037 1048 1211 1243 1307 1343 1369 1945 2798 2819 3091", "structure_Å": "Sc1 0.00 0.00 2.11; C2 -2.89 0.79 2.61; H3 -4.19 1.33 3.07; C4 -2.11 -0.09 3.54; H5 -2.56 -0.98 4.03; C6 -1.04 0.60 4.17; H7 -0.47 0.26 5.03; C8 -0.89 1.87 3.51; H9 -0.39 2.70 4.06; C10 -2.12 2.16 2.66; H11 -2.90 2.87 3.21; Sc(s) -2.56 1.50 0.32; Al(s) 0.31 1.46 -0.33; Al(s) 1.70 -0.97 -0.18; Al(s) -1.10 -0.98 -0.33; Sc(l) -2.65 -1.66 1.90; Sc(l) 0.15 3.14 1.91; Sc(l) -5.17 -0.03 2.01; Sc(l) -2.53 4.55 2.00"}}, "doubts": ["Some of these results are doubtful; see the notes after them."], "notes_on_the_results": {"doubts": ["Sc(Cp)* has a moment in r²SCAN+rVV10 that differs from rev-vdW-DF2's by over 2 μB, so that energy may include the slab's own magnetism.", "Sc(Cp)* had the program's warning on its electronic state: lower energy magnetic state.", "Sc(cyclo[CCHCHCHCH])* has a moment in r²SCAN+rVV10 that differs from rev-vdW-DF2's by over 2 μB, so that energy may include the slab's own magnetism.", "H* had the program's warning on its electronic state: changed order, density in vacuum."]}, "run_times": ["a search for a fragment's layers with the learned potential PET-MAD (84 atoms): 1,214 s on 16 vCPUs (AMD EPYC).", "anneals by molecular dynamics, and relaxations with a learned potential, and not DFT (72 atoms): 92 s on one shared H100.", "relaxations with a learned potential, and not DFT (72 atoms): 1 s on one shared H100.", "rev-vdW-DF2 relaxation of a slab in our DFT code, 4 runs (72 atoms): 48 to 155 s each on 16 vCPUs (AMD EPYC).", "rev-vdW-DF2 single point on a slab in our DFT code, with a search for lower electronic states, 3 runs (72 to 83 atoms): 18 to 369 s each on 16 vCPUs (AMD EPYC, Intel Xeon).", "a search for a fragment's poses with the learned potential PET-MAD (83 atoms): 694 s on 16 vCPUs (AMD EPYC).", "a search for a step's saddles with the learned potential PET-MAD (83 atoms): 685 s on 16 vCPUs (Intel Xeon).", "rev-vdW-DF2 search for a saddle and its ends in our DFT code, with the learned potential PET-MAD choosing the steps (83 atoms): 1,061 s on 16 vCPUs (AMD EPYC).", "r²SCAN+rVV10 single point on a slab in our DFT code, with a search for lower electronic states, 3 runs (72 to 83 atoms): 148 to 3,130 s each on 16 vCPUs (AMD EPYC, Intel Xeon).", "optB88-vdW single point on a slab in our DFT code, with a search for lower electronic states, 2 runs (72 to 83 atoms): 35 to 349 s each on 16 vCPUs (AMD EPYC).", "RPBE single point on a slab in our DFT code, with a search for lower electronic states, 2 runs (72 to 83 atoms): 29 to 218 s each on 16 vCPUs (AMD EPYC).", "rev-vdW-DF2 force constants of an adsorbate by finite differences in our DFT code, 2 runs (83 atoms): 955 to 1,233 s each on 16 vCPUs (Intel Xeon)."]}